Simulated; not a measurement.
{"reaction": "MoCl2(OiPr)3 → MoCl2(OiPr)2 + OiPr", "what": "Loss of OiPr from dichlorotriisopropoxomolybdenum as a radical, in the gas", "ligands": {"OiPr": "isopropoxo"}, "about": "Each species is calculated as one uncharged molecule in vacuum, in its lowest form found, whatever its form in a real solid, liquid or vapour. Molecules are chosen to fill series, and some have never been made.", "series": ["Loss of X from MoCl2X3 as a radical, in the gas", "Loss of OiPr from Mo(OiPr)ₙCl₅₋ₙ as a radical, in the gas"], "method": {"program": "The DFT code, in Gaussian basis sets, with all electrons and scalar relativity (X2C).", "structures": "Shapes, conformers and spins were searched with the learned potential OrbMol-v2. The lowest few of each spin were then relaxed in PBE0-D3(BJ), which also gave the harmonic vibrations. That used x2c-TZVPPall on C and H, and the energies' basis on other atoms.", "energies": "Single points on those structures, each with a search for lower electronic states, in x2c-TZVPPall (quadruple zeta from K on) with added diffuse functions, and with no counterpoise correction. Open shells are unrestricted, and so is a singlet where that lowers it. Each species has the spin that is lowest in ωB97M-V, which is the main method. ωB97M(2) is a double hybrid. Its second-order term can fail badly for a partly filled d shell, above all in the first row.", "thermal_terms": "An ideal gas at 1 bar, of rigid rotors with PBE0-D3(BJ)'s unscaled harmonic vibrations. The entropy of modes under about 100 cm⁻¹ is damped by Grimme's formula. Only one conformer counts, so entropies and free energies of floppy molecules are rough. All the methods share these terms, and the spin–orbit shift.", "charges_and_bond_orders": "Intrinsic charges and spin populations come from the DFT code's own form of intrinsic atomic orbitals, and bond orders are Wiberg–Mayer indices in similar orbitals.", "spin_orbit_coupling": "Its shift is that of self-consistent two-component PBE0, in a triple-zeta basis with spin–orbit core potentials on heavy atoms. A light degenerate radical has its first-order lowering instead, and a free F, Cl or Br atom has its hydride's shift plus that lowering (an atom's from the DFT code's built-in PBE atom)."}, "check_against_measurements": "This reaction counts as unchecked, as the check had too few cases like it. On 30 measured transition metals' bond enthalpies (nearly all to F, Cl or methyl, and none of them to Zr or Hf), ωB97M-V is off by a mean of 18 kJ/mol (4.8%), and passes the marks that were set beforehand.", "check_of_the_search": "Of 139 random reactions that were searched again, with 2.5 times the effort and other random starts, 0 of 263 species and 2 of 32 saddles came out over 4 kJ/mol lower. The largest fall in a barrier was 41 kJ/mol (13%). The reaction enthalpies moved by a mean of 0.1 kJ/mol (0.04%). That leaves out 1 whose repeat hadn't ended.", "products_less_reactants": {"enthalpy_at_298_K_kJ_per_mol": {"ωB97M-V": 262.0, "PBE0-D3(BJ)": 264.3, "r²SCAN-D4": 282.0, "ωB97M(2)": 291.4}, "agreement": "The 4 values agree on its sign. They span 29 kJ/mol, or 11% of ωB97M-V's.", "its_parts_kJ_per_mol": {"ωB97M-V electronic energy": 273.0, "spin–orbit shift": -0.2, "PBE0-D3(BJ) zero-point energy": -12.0, "heating to 298 K": 1.2}, "PBE0-D3(BJ)_entropy_at_298_K_J_per_mol_K": 200, "ωB97M-V_Gibbs_energy_at_1_bar_kJ_per_mol": {"298 K": 202, "500 K": 160, "700 K": 119}, "D3(BJ)_dispersion's_part_of_PBE0's_value_kJ_per_mol": 21.3}, "the_broken_bond_in_PBE0-D3(BJ)": {"ligand": "OiPr", "distances_Å": {"Mo–O": 1.843}, "bond_order": 1.04, "relaxed_force_constant_N_per_m": 418, "ligand's_intrinsic_charge_e": -0.24, "ligand's_Bader_charge_e": -0.43, "electronic_energy_to_part_the_unrelaxed_fragments_kJ_per_mol": 349, "their_relaxation_afterwards_kJ_per_mol": {"the rest": -67, "the ligand": -7}}, "ceilings_on_the_rate": {"method": "A rough ceiling, as no path was searched: the equilibrium constant, times the rate at which the two products would rejoin if every collision of hard spheres 5 Å across did so, and at most kT/h. A barrier to rejoining, a change of spin or the need to line up makes the real rate lower, perhaps by powers of ten. It's the forward rate alone, in the high-pressure limit, so a small molecule at a reactor's pressure can be far slower, and a surface far faster. The rates aren't checked against measurements, and an error of 10 kJ/mol changes one 8-fold at 300 °C. The methods share their entropies, whose error can be tenfold too, and isn't in the spread.", "200 °C": {"log10_of_the_rate_per_s": {"ωB97M-V": -8.6, "PBE0-D3(BJ)": -8.8, "r²SCAN-D4": -10.8, "ωB97M(2)": -11.8}, "spread_across_methods_in_powers_of_ten": 3.2, "in_ωB97M-V": {"set_by": "the products' parting", "ΔH_kJ_per_mol": 260, "log10_of_the_prefactor_of_exp(−ΔH/RT)_per_s": 20.2}}, "300 °C": {"log10_of_the_rate_per_s": {"ωB97M-V": -3.5, "PBE0-D3(BJ)": -3.7, "r²SCAN-D4": -5.4, "ωB97M(2)": -6.2}, "spread_across_methods_in_powers_of_ten": 2.7, "in_ωB97M-V": {"set_by": "the products' parting", "ΔH_kJ_per_mol": 259, "log10_of_the_prefactor_of_exp(−ΔH/RT)_per_s": 20.1}}, "400 °C": {"log10_of_the_rate_per_s": {"ωB97M-V": 0.0, "PBE0-D3(BJ)": -0.2, "r²SCAN-D4": -1.6, "ωB97M(2)": -2.3}, "spread_across_methods_in_powers_of_ten": 2.3, "in_ωB97M-V": {"set_by": "the products' parting", "ΔH_kJ_per_mol": 258, "log10_of_the_prefactor_of_exp(−ΔH/RT)_per_s": 20.0}}}, "species": [{"species": "MoCl2(OiPr)3", "name": "dichlorotriisopropoxomolybdenum", "formula": "C9H21Cl2MoO3", "spin": "doublet", "⟨S²⟩_in_ωB97M-V": 0.754, "starts_relaxed": {"by the learned potential": 52, "by DFT, until clearly higher": 3}, "in_PBE0-D3(BJ)": {"bonds_to_the_centre": [{"ligand": "Cl", "count": 1, "distances_Å": {"Mo–Cl": 2.328}, "bond_order": 0.74, "relaxed_force_constant_N_per_m": 193, "ligand's_intrinsic_charge_e": -0.43}, {"ligand": "Cl", "count": 1, "distances_Å": {"Mo–Cl": 2.404}, "bond_order": 0.61, "relaxed_force_constant_N_per_m": 137, "ligand's_intrinsic_charge_e": -0.5}, {"ligand": "OiPr", "count": 2, "distances_Å": {"Mo–O": 1.819}, "bond_order": 1.06, "relaxed_force_constant_N_per_m": 417, "ligand's_intrinsic_charge_e": -0.2}, {"ligand": "OiPr", "count": 1, "distances_Å": {"Mo–O": 1.843}, "bond_order": 1.04, "relaxed_force_constant_N_per_m": 418, "ligand's_intrinsic_charge_e": -0.24}], "angles_degrees": {"Cl–Mo–Cl": [174], "Cl–Mo–O": [85, 92, 93, 94], "O–Mo–O": [109, 110, 140]}, "centre's_charge_e": {"intrinsic": 1.58, "Bader": 2.44}, "centre's_intrinsic_spin_population": 0.87, "dipole_moment_D": 2.92, "highest_filled_level_eV": -6.23, "orbital_gap_eV": 3.15, "zero_point_energy_kJ_per_mol": 781.8, "entropy_at_298_K_J_per_mol_K": 648, "strongest_harmonic_infrared_bands_[cm⁻¹,km/mol]": [[627, 192], [882, 146], [994, 319], [1013, 507], [1128, 314]], "atoms_Å": "Mo 0.000 0.000 0.000; Cl 2.239 0.631 0.089; Cl -2.248 -0.852 0.054; C 0.679 -3.230 -2.571; C -0.036 -2.774 -1.320; C 0.252 -3.641 -0.114; O 0.358 -1.437 -1.056; H 0.349 -4.233 -2.842; H 1.758 -3.250 -2.409; H 0.466 -2.558 -3.403; H -1.118 -2.736 -1.490; H -0.043 -4.672 -0.313; H 1.318 -3.624 0.122; H -0.313 -3.289 0.750; C -1.466 2.744 -2.758; C -1.752 1.934 -1.512; C -2.392 2.749 -0.412; O -0.495 1.428 -1.054; H -2.398 3.133 -3.172; H -0.810 3.584 -2.524; H -0.980 2.127 -3.514; H -2.393 1.083 -1.758; H -2.588 2.126 0.461; H -1.737 3.573 -0.121; H -3.342 3.165 -0.754; C -0.324 -1.127 3.584; C -0.991 0.056 2.918; C -1.067 1.279 3.804; O -0.271 0.409 1.749; H -0.306 -1.987 2.913; H 0.701 -0.879 3.865; H -0.873 -1.409 4.484; H -1.993 -0.230 2.577; H -0.070 1.582 4.126; H -1.667 1.059 4.689; H -1.529 2.111 3.271"}}, {"species": "MoCl2(OiPr)2", "name": "dichlorodiisopropoxomolybdenum", "formula": "C6H14Cl2MoO2", "spin": "triplet", "⟨S²⟩_in_ωB97M-V": 2.009, "spins_tried": ["singlet", "triplet"], "electronic_energies_of_other_low_spins_over_this_one_kJ_per_mol": {"broken-symmetry singlet (a mixture of spins, with ⟨S²⟩ = 0.98 in ωB97M-V)": {"ωB97M-V": 34.4, "PBE0-D3(BJ)": 34.6, "r²SCAN-D4": 39.1, "ωB97M(2)": 35.8}}, "starts_relaxed": {"by the learned potential": 74, "by DFT, until clearly higher": 7}, "in_PBE0-D3(BJ)": {"bonds_to_the_centre": [{"ligand": "Cl", "count": 1, "distances_Å": {"Mo–Cl": 2.289}, "bond_order": 0.88, "relaxed_force_constant_N_per_m": 228, "ligand's_intrinsic_charge_e": -0.4}, {"ligand": "Cl", "count": 1, "distances_Å": {"Mo–Cl": 2.277}, "bond_order": 0.86, "relaxed_force_constant_N_per_m": 238, "ligand's_intrinsic_charge_e": -0.41}, {"ligand": "OiPr", "count": 2, "distances_Å": {"Mo–O": 1.844}, "bond_order": 1.02, "relaxed_force_constant_N_per_m": 416, "ligand's_intrinsic_charge_e": -0.28}], "angles_degrees": {"Cl–Mo–Cl": [101], "Cl–Mo–O": [101, 118], "O–Mo–O": [114]}, "centre's_charge_e": {"intrinsic": 1.37, "Bader": 2.07}, "centre's_intrinsic_spin_population": 1.77, "dipole_moment_D": 3.45, "highest_filled_level_eV": -6.19, "orbital_gap_eV": 4.03, "zero_point_energy_kJ_per_mol": 521.8, "entropy_at_298_K_J_per_mol_K": 549, "strongest_harmonic_infrared_bands_[cm⁻¹,km/mol]": [[659, 140], [980, 423], [1006, 134], [1124, 138], [3139, 137]], "atoms_Å": "Mo 0.000 0.000 0.000; Cl 1.235 1.927 -0.039; Cl -0.851 0.082 2.110; C -0.401 1.213 -3.494; C -1.356 1.367 -2.332; C -2.808 1.336 -2.751; O -1.154 0.291 -1.408; H -0.559 2.012 -4.221; H 0.633 1.265 -3.151; H -0.560 0.254 -3.991; H -1.143 2.303 -1.806; H -3.035 0.400 -3.264; H -3.020 2.164 -3.430; H -3.463 1.424 -1.884; C 2.985 -0.907 -2.025; C 2.714 -1.207 -0.568; C 3.288 -2.532 -0.119; O 1.299 -1.260 -0.351; H 2.578 0.067 -2.298; H 2.531 -1.671 -2.660; H 4.059 -0.891 -2.214; H 3.117 -0.400 0.052; H 2.880 -3.346 -0.721; H 4.374 -2.528 -0.232; H 3.049 -2.721 0.928"}}, {"species": "OiPr", "name": "isopropoxyl radical", "formula": "C3H7O", "smiles": "CC(C)[O]", "spin": "doublet", "⟨S²⟩_in_ωB97M-V": 0.754}], "run_times": ["search over shapes, conformers and spins, with the learned potential OrbMol-v2, 3 runs (11 to 36 atoms): 14 to 767 s each on 4 vCPUs (AMD EPYC).", "PBE0-D3(BJ) relaxations and vibrations, in the DFT code, 2 runs (25 to 36 atoms): 2,166 to 3,170 s each on 16 vCPUs (AMD EPYC).", "single points in four functionals, with PBE0's charges and bond orders, in the DFT code, 3 runs (25 to 36 atoms): 391 to 733 s each on 16 vCPUs (AMD EPYC).", "PBE0-D3(BJ) relaxations and vibrations, in the DFT code (11 atoms): 35 s on 4 vCPUs (AMD EPYC).", "single points in four functionals, with PBE0's charges and bond orders, in the DFT code (11 atoms): 49 s on 4 vCPUs (AMD EPYC).", "PBE0 single points without and with spin–orbit coupling, in the DFT code (36 atoms): 363 s on 16 vCPUs (AMD EPYC).", "PBE0 single points without and with spin–orbit coupling, in the DFT code (25 atoms): 339 s on 8 vCPUs (AMD EPYC).", "PBE0 single points without and with spin–orbit coupling, in the DFT code (11 atoms): 33 s on 4 vCPUs (AMD EPYC).", "PBE0-D3(BJ) single points of the two unrelaxed fragments, in the DFT code (25 atoms): 36 s on 16 vCPUs (AMD EPYC)."]}